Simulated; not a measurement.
{"formula": "Ca5NbN4F2", "space_group": "Amm2", "property": "band gap", "method": {"name": "HSE06, without phonons or spin–orbit coupling", "program": "dft", "known_error": "We have no test on such magnets, and in our tests on 44 magnetic insulators of 3d metals HSE06 missed the measured gap by 0.7 eV on average."}, "notes": ["Whether the gap is direct is judged in the zone of the magnetic cell, which is twice as large as the crystal's primitive cell and folds its bands.", "The remaining notes are on the crystal's structure and ground state.", "r²SCAN can choose the wrong magnetic order, or give one to a crystal that really has none."], "values": {"band_gap_eV": 0.99, "gap_type": "indirect", "least_direct_gap_eV": 1.22}, "structure": {"cell": {"a": 6.941, "b": 9.635, "c": 5.79}, "sites": [["Ca", "2a", 0, 0, 0], ["Ca", "8f", 0.2705, 0.1763, 0.4987], ["Nb", "2b", 0.5, 0, 0.0091], ["N", "4c", 0.2756, 0, 0.2111], ["N", "4e", 0.5, 0.1673, 0.8123], ["F", "4d", 0, 0.2225, 0.8185]], "relaxed_in": "r²SCAN", "starting_structure": "a calculated one from the Alexandria database"}, "ground_state": {"method": "r²SCAN", "program": "dft", "energy_above_hull_meV_per_atom": 83, "band_gap_eV": 0.63, "magnetic_order": "antiferromagnetic"}, "notes_on_the_results": {"notes": ["The remaining notes are on the crystal's structure and ground state.", "Each spin is spread over several atoms or lies between them. The spin density's absolute value adds up to 0.94 μB per formula unit, and the moments within atomic spheres, without their signs, to 0.19. The state that counts as parallel spins has a net moment of 1.00 μB per formula unit."]}, "run_times": {"this_property": ["HSE06 single point with band energies (24 atoms, 24 k-points, bands at 4 k-points, spin-polarised): 56 s on 16 vCPUs (Intel Xeon).", "PBEsol+U single point (24 atoms, 8 k-points, spin-polarised): 18 s on 4 vCPUs (Intel Xeon).", "HSE06 single point (24 atoms, 24 k-points, spin-polarised): 6.0 min on 16 vCPUs (Intel Xeon).", "Together these used 1.9 vCPU-hours."]}}